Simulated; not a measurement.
{"title": "The residual resistivity of Cu (fcc) with O between the sites, 5.8 for each 100 of all its sites", "composition, at.%": {"Cu": 94.5, "O": 5.5}, "the perfect crystal": "Cu (fcc), Fm-3m (225)", "series": ["The residual resistivity of Cu (fcc) with O between the sites", "The residual resistivity of Cu (fcc) with defects, about 6 for each 100 of all the crystal's sites", "The residual resistivity of conductors with O between the sites, about 6 for each 100 of all the crystal's sites"], "method": "The Kubo–Greenwood formula, summed by our own script on the levels and velocities of plane-wave PAW DFT in VASP 6.6.1, in r²SCAN, PBEsol and LDA, all on structures that PBEsol relaxed at 520 eV on 2×2×2 k-points. Each method has one self-consistent run on each cell, on 8 other inequivalent k-points, at 400 eV, with a Gaussian smearing of 0.1 eV and the PBE PAW datasets O and Cu. The runs have no spin, and no moments were tried. A periodic cell conducts perfectly by itself, so each one's conductivity, as a mean over directions, was summed with an added scattering rate η of 0.1 to 0.5 eV (a Lorentzian's half width), and fitted to 1/(ρ + aη) + cη. The result is the cells' mean ρ, and the extrapolation is our own. The atoms are at rest, so it leaves out phonons, as well as grain boundaries, surfaces, spin–orbit coupling and localisation beyond the cell.", "structures found by": "Three supercells of different shapes each had 208 Cu sites. In each, 12 O atoms were put at random, but at least 2.45 Å apart, on images of one place. That place is the lowest that the learned potential PET-MAD found for a lone one, by relaxing it from 3 holes and points between neighbours. Each cell was shaken and relaxed on PET-MAD, and PBEsol then relaxed its atoms and its cell. The disorder is frozen in, and wasn't annealed. We didn't calculate whether the crystal would hold so much, or would hold it in this form, so a real film may instead have other defects, clusters or a second phase.", "our tests": "We compared about 680 of our results with about 3 defects for each 100 sites, in PBEsol, with the dilute limit by another method and program, which they needn't match exactly. In hosts with ample carriers, about 530 defects with no spin gave a median of 0.99 times that limit, with four fifths between 0.78 and 1.22 times, and all between 0.3 and 2.5. Another 70 weak scatterers, whose limit is under 5 µΩ·cm, gave 0.8 to 2.3 times, and 34 that were run with spin 0.2 to 1.9. In semimetals and other hosts with few carriers, 46 gave 0.1 to 3.3 times. That leaves out the cases that we call unresolved and ten whose guests lay in another place, and no larger amount was compared. The functionals share these errors, so their spread is no bound on them.", "lab check": "This method narrowly passed its lab check on crystals. r²SCAN (or PBEsol, for three with moments) was off by a factor of 1.32 on average, where our limit for passing is 1.35, against the measured residual resistivities of 21 crystals with 2 to 26% of vacancies or solutes. It gave 0.6 to 1.3 times the measured value, but 3.5 times for one nitride whose perfect crystal is unstable. It put in the right order all ten pairs that differ only in amount, and whose measured values differ by over 20%. None had interstitials or exchanged atoms, and none was of NiAl, TiN, Ru, Mo, Rh or Ir.", "results": {"r²SCAN": {"the residual resistivity, in µΩ·cm": 39.1, "the same from each cell alone, µΩ·cm": [41.9, 35.9, 39.4], "the same from η of 0.2 to 0.6 eV, µΩ·cm": 40.5, "the same for the perfect crystal, which should give zero, µΩ·cm": 0.0, "states at the Fermi level, per eV and atom": 0.29, "the perfect crystal's states there": 0.29}, "PBEsol": {"the residual resistivity, in µΩ·cm": 38.7, "the same from each cell alone, µΩ·cm": [41.2, 35.7, 39.2], "the same from η of 0.2 to 0.6 eV, µΩ·cm": 40.2, "the same for the perfect crystal, which should give zero, µΩ·cm": 0.0, "states at the Fermi level, per eV and atom": 0.31, "the perfect crystal's states there": 0.31}, "LDA": {"the residual resistivity, in µΩ·cm": 38.7, "the same from each cell alone, µΩ·cm": [41.5, 35.7, 39.0], "the same from η of 0.2 to 0.6 eV, µΩ·cm": 40.1, "the same for the perfect crystal, which should give zero, µΩ·cm": 0.0, "states at the Fermi level, per eV and atom": 0.3, "the perfect crystal's states there": 0.31}}, "the methods' range, as % of their mean": 1, "the resistivity over the number of defects for each 100 of all the sites, µΩ·cm": {"r²SCAN": 6.8, "PBEsol": 6.7, "LDA": 6.7}, "each element's rough share of the states at the Fermi level within the atoms' spheres, in r²SCAN, %": {"Cu": 95, "O": 5}, "the relaxed cells, in PBEsol": {"density, g/cm³": 8.94, "the perfect crystal's density, g/cm³": 9.32, "swelling over the perfect crystal with as many sites, % by volume (unsure by 0.5 points or more)": 5.8, "a guest's mean number of host atoms within 1.25 times its distance from the second nearest": {"Cu": 6.0}, "the largest principal strain of any cell against the perfect crystal, at equal volumes, % (unsure by up to 2 points)": 0.6, "rms move of the atoms from their sites, Å": 0.12, "shortest and typical distance from an atom of the first element to the nearest of the second, Å": {"O–O": [2.53, 3.24], "O–Cu": [1.86, 1.96], "Cu–Cu": [2.31, 2.46]}}, "the first cell": {"vectors, Å": [[3.636, -9.094, 9.055], [3.615, -7.278, -10.861], [12.704, 5.463, 0.015]], "atoms, Å": [["O", 10.89, -5.44, 0.03], ["O", 10.89, 0.03, 1.9], ["O", 7.29, -1.81, 3.61], ["O", 16.32, -5.47, -5.47], ["O", 10.91, -10.92, 1.78], ["O", 10.9, -3.69, -1.83], ["O", 5.45, -3.58, 3.61], ["O", 3.64, -7.29, 1.83], ["O", 9.11, -7.37, 3.57], ["O", 3.61, -1.8, 0.02], ["O", 10.84, -3.57, -8.95], ["O", 14.5, -1.8, 3.6], ["Cu", 16.3, -3.54, -9.05], ["Cu", 16.34, -5.35, -7.41], ["Cu", 16.34, -7.44, -5.3], ["Cu", 14.54, -10.93, -3.57], ["Cu", 16.34, -9.13, -3.54], ["Cu", 18.16, -7.29, -3.55], ["Cu", 14.53, -12.73, -1.91], ["Cu", 16.36, -10.89, -1.79], ["Cu", 18.15, -9.09, -1.79], ["Cu", 10.86, -5.55, -9.09], ["Cu", 12.82, -3.57, -9.04], ["Cu", 14.51, -1.76, -9.04], ["Cu", 8.9, -8.84, -7.21], ["Cu", 10.88, -7.1, -7.18], ["Cu", 12.69, -5.41, -7.19], ["Cu", 14.5, -3.56, -7.21], ["Cu", 9.03, -10.93, -5.26], ["Cu", 10.89, -9.13, -5.26], ["Cu", 12.68, -7.29, -5.34], ["Cu", 14.35, -5.41, -5.37], ["Cu", 16.31, -3.47, -5.4], ["Cu", 9.05, -12.75, -3.57], ["Cu", 10.87, -10.94, -3.57], ["Cu", 12.71, -9.13, -3.58], ["Cu", 14.51, -7.3, -3.58], ["Cu", 16.34, -5.46, -3.47], ["Cu", 9.02, -14.54, -1.81], ["Cu", 10.84, -12.76, -1.83], ["Cu", 12.71, -10.91, -1.82], ["Cu", 14.53, -9.09, -1.82], ["Cu", 16.35, -7.3, -1.79], ["Cu", 14.55, -10.7, 0.0], ["Cu", 16.37, -9.06, 0.01], ["Cu", 18.14, -7.28, 0.0], ["Cu", 5.36, -7.21, -9.04], ["Cu", 7.18, -5.46, -9.05], ["Cu", 8.88, -3.68, -9.08], ["Cu", 5.39, -8.99, -7.21], ["Cu", 7.17, -7.17, -7.2], ["Cu", 9.04, -5.46, -7.19], ["Cu", 10.88, -3.63, -6.98], ["Cu", 12.71, -1.76, -7.21], ["Cu", 14.5, 0.02, -7.23], ["Cu", 5.59, -10.89, -5.35], ["Cu", 7.21, -9.03, -5.38], ["Cu", 9.03, -7.24, -5.37], ["Cu", 10.88, -5.48, -5.36], ["Cu", 12.75, -3.57, -5.39], ["Cu", 14.5, -1.76, -5.41], ["Cu", 7.24, -10.92, -3.57], ["Cu", 9.02, -9.1, -3.6], ["Cu", 10.87, -7.35, -3.64], ["Cu", 12.71, -5.47, -3.6], ["Cu", 14.54, -3.61, -3.61], ["Cu", 7.24, -12.75, -1.8], ["Cu", 9.02, -10.93, -1.84], ["Cu", 10.87, -9.11, -1.86], ["Cu", 12.73, -7.32, -1.83], ["Cu", 14.54, -5.49, -1.81], ["Cu", 16.33, -3.64, -1.81], ["Cu", 7.22, -14.53, 0.0], ["Cu", 9.03, -12.75, -0.02], ["Cu", 10.85, -10.91, -0.19], ["Cu", 12.72, -9.07, -0.02], ["Cu", 14.56, -7.31, 0.0], ["Cu", 16.34, -5.49, -0.01], ["Cu", 12.87, -10.84, 1.88], ["Cu", 14.57, -9.03, 1.84], ["Cu", 16.36, -7.27, 1.83], ["Cu", 3.59, -7.22, -7.24], ["Cu", 5.36, -5.44, -7.23], ["Cu", 7.2, -3.81, -7.21], ["Cu", 5.4, -7.23, -5.4], ["Cu", 7.2, -5.45, -5.38], ["Cu", 9.01, -3.65, -5.39], ["Cu", 10.93, -1.73, -5.39], ["Cu", 12.72, 0.05, -5.41], ["Cu", 5.42, -9.08, -3.61], ["Cu", 7.21, -7.28, -3.62], ["Cu", 9.02, -5.48, -3.63], ["Cu", 10.89, -3.59, -3.8], ["Cu", 12.73, -1.77, -3.62], ["Cu", 14.51, 0.02, -3.61], ["Cu", 5.44, -10.93, -1.8], ["Cu", 7.22, -9.12, -1.83], ["Cu", 9.01, -7.33, -1.85], ["Cu", 10.85, -5.68, -1.99], ["Cu", 12.87, -3.64, -1.84], ["Cu", 14.52, -1.8, -1.83], ["Cu", 7.22, -10.94, -0.04], ["Cu", 9.02, -9.15, -0.07], ["Cu", 10.87, -7.44, -0.07], ["Cu", 12.87, -5.52, 0.0], ["Cu", 14.54, -3.68, -0.03], ["Cu", 7.21, -12.77, 1.81], ["Cu", 8.9, -10.97, 1.78], ["Cu", 10.94, -8.95, 1.83], ["Cu", 12.77, -7.29, 1.83], ["Cu", 14.55, -5.5, 1.82], ["Cu", 16.37, -3.81, 1.8], ["Cu", 12.76, -9.07, 3.68], ["Cu", 14.56, -7.25, 3.65], ["Cu", 16.37, -5.49, 3.65], ["Cu", 3.6, -5.44, -5.42], ["Cu", 5.4, -3.65, -5.41], ["Cu", 7.25, -1.82, -5.27], ["Cu", 3.61, -7.25, -3.62], ["Cu", 5.41, -5.45, -3.63], ["Cu", 7.22, -3.65, -3.62], ["Cu", 9.08, -1.78, -3.63], ["Cu", 10.92, 0.05, -3.62], ["Cu", 12.71, 1.84, -3.61], ["Cu", 5.43, -7.29, -1.86], ["Cu", 7.21, -5.48, -1.87], ["Cu", 8.92, -3.63, -1.87], ["Cu", 10.88, -1.67, -1.86], ["Cu", 12.72, 0.04, -1.84], ["Cu", 5.44, -9.14, -0.04], ["Cu", 7.22, -7.32, -0.08], ["Cu", 8.91, -5.49, -0.07], ["Cu", 10.88, -3.44, 0.14], ["Cu", 12.69, -1.78, -0.08], ["Cu", 14.51, 0.03, -0.08], ["Cu", 5.45, -10.96, 1.8], ["Cu", 7.22, -9.16, 1.78], ["Cu", 9.0, -7.35, 1.61], ["Cu", 10.95, -5.49, 1.99], ["Cu", 12.73, -3.69, 1.83], ["Cu", 14.35, -1.86, 1.59], ["Cu", 7.21, -10.97, 3.64], ["Cu", 9.01, -9.31, 3.65], ["Cu", 11.1, -7.27, 3.71], ["Cu", 12.76, -5.47, 3.69], ["Cu", 14.55, -3.8, 3.67], ["Cu", 12.76, -7.27, 5.49], ["Cu", 14.55, -5.47, 5.48], ["Cu", 16.36, -3.69, 5.5], ["Cu", 14.51, 1.81, -5.41], ["Cu", 3.61, -3.67, -3.63], ["Cu", 5.42, -1.85, -3.6], ["Cu", 7.27, 0.01, -3.59], ["Cu", 3.63, -5.47, -1.87], ["Cu", 5.45, -3.66, -1.85], ["Cu", 7.26, -1.8, -1.86], ["Cu", 9.07, 0.03, -1.83], ["Cu", 10.91, 1.85, -1.81], ["Cu", 12.69, 3.64, -1.81], ["Cu", 3.64, -7.29, -0.16], ["Cu", 5.47, -5.49, -0.07], ["Cu", 7.26, -3.65, -0.05], ["Cu", 9.05, -1.79, -0.04], ["Cu", 10.89, 0.04, -0.13], ["Cu", 12.7, 1.86, -0.03], ["Cu", 5.6, -7.3, 1.77], ["Cu", 7.27, -5.48, 1.78], ["Cu", 9.07, -3.67, 1.81], ["Cu", 10.9, -1.94, 1.89], ["Cu", 12.85, 0.07, 1.73], ["Cu", 5.46, -9.17, 3.64], ["Cu", 7.13, -7.32, 3.68], ["Cu", 9.15, -5.4, 3.69], ["Cu", 10.92, -3.7, 3.71], ["Cu", 12.55, -1.88, 3.72], ["Cu", 14.52, 0.16, 3.65], ["Cu", 5.43, -10.94, 5.43], ["Cu", 7.24, -9.11, 5.46], ["Cu", 9.07, -7.27, 5.59], ["Cu", 10.94, -5.47, 5.51], ["Cu", 12.73, -3.68, 5.51], ["Cu", 14.55, -1.85, 5.62], ["Cu", 10.92, -7.27, 7.25], ["Cu", 12.75, -5.45, 7.27], ["Cu", 14.54, -3.65, 7.29], ["Cu", 1.79, -3.64, -1.85], ["Cu", 3.61, -1.84, -1.96], ["Cu", 5.44, 0.0, -1.82], ["Cu", 3.63, -3.78, -0.11], ["Cu", 5.58, -1.8, -0.07], ["Cu", 7.25, 0.03, -0.06], ["Cu", 9.09, 1.85, -0.03], ["Cu", 10.91, 3.68, -0.02], ["Cu", 3.6, -5.32, 1.76], ["Cu", 5.45, -3.68, 1.63], ["Cu", 7.27, -1.81, 1.65], ["Cu", 8.93, 0.04, 1.77], ["Cu", 10.89, 2.01, 1.8], ["Cu", 3.81, -7.33, 3.85], ["Cu", 5.48, -5.56, 3.68], ["Cu", 7.44, -3.83, 3.68], ["Cu", 9.25, -1.88, 3.74], ["Cu", 10.87, 0.0, 3.87], ["Cu", 5.48, -7.3, 5.53], ["Cu", 7.27, -5.48, 5.53], ["Cu", 9.11, -3.69, 5.54], ["Cu", 10.9, -1.88, 5.56], ["Cu", 5.43, -9.09, 7.25], ["Cu", 7.25, -7.27, 7.26], ["Cu", 9.08, -5.46, 7.28], ["Cu", 1.64, -1.77, -0.03], ["Cu", 3.6, 0.18, 0.0], ["Cu", 5.44, 1.83, -0.04], ["Cu", 1.81, -3.57, 1.74], ["Cu", 3.55, -1.67, 1.96], ["Cu", 5.43, 0.07, 1.78], ["Cu", 3.48, -3.56, 3.61], ["Cu", 3.64, -5.46, 5.51], ["Cu", 3.64, -7.29, 7.27], ["Cu", 19.93, -10.87, -1.8]]}, "run_times": ["relaxations with the learned potential PET-MAD, and not DFT, 5 runs (59 to 220 atoms): 28 to 48 s each on 4 vCPUs (AMD EPYC).", "PBEsol relaxation, in VASP, 4 runs (208 to 220 atoms): 1,709 to 9,490 s each on 32 vCPUs (AMD EPYC, Intel Xeon).", "r²SCAN single point with optical matrix elements, in VASP, 6 runs (208 to 220 atoms): 2,361 to 5,996 s each on 32 vCPUs (AMD EPYC).", "PBEsol single point with optical matrix elements, in VASP, 6 runs (208 to 220 atoms): 2,373 to 4,703 s each on 32 vCPUs (AMD EPYC).", "LDA single point with optical matrix elements, in VASP, 6 runs (208 to 220 atoms): 1,741 to 4,630 s each on 32 vCPUs (AMD EPYC, Intel Xeon)."]}